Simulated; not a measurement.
{"formula": "Li6PS5I", "space_group": "Cc", "property": "electronic permittivity and Born charges", "method": {"name": "HSE06 perturbation theory, with the ions held, on the structure from r²SCAN", "program": "dft", "known_error": "In our tests of HSE06 on 19 crystals without moments, the electronic permittivity was typically 2% from the measured one, and at worst 35% too low."}, "notes": ["The indices and the reflectance, at normal incidence, hold well below the gap and above the vibrations, and the polarisability is by Clausius and Mossotti's relation. A single permittivity is a mean over directions, and the single index and the reflectance follow from the mean electronic permittivity. The principal indices are listed lowest first, and the birefringence is their spread.", "Tensors have x along a and y in the plane of a and b, and a Born tensor is that of the atom at its site's listed position, with a row for each direction of the field. An element's sites are numbered in the structure's order.", "The structure's stability wasn't tested in HSE06.", "The values leave out spin–orbit coupling.", "The remaining notes are on the crystal's structure and ground state.", "The gap in r²SCAN is typically 20 to 30% too narrow, by our tests."], "caution": "The crystal's structure or ground state is in some doubt; see the notes after the results.", "values": {"electronic_permittivity": 3.72, "refractive_index": 1.93, "principal_refractive_indices": [1.919, 1.934, 1.936], "birefringence": 0.016, "reflectance_below_the_gap": 0.101, "electronic_polarisability_Å3_per_formula_unit": 29.7, "electronic_permittivity_tensor": [[3.69, 0, -0.02], [0, 3.74, 0], [-0.02, 0, 3.74]], "born_charges_e": [{"site": "Li1", "mean": 1.06, "tensor": [[0.95, -0.03, -0.09], [-0.08, 1.12, -0.07], [-0.14, -0.08, 1.13]]}, {"site": "Li2", "mean": 1.04, "tensor": [[0.97, 0, -0.09], [-0.04, 1.04, -0.12], [-0.11, -0.09, 1.1]]}, {"site": "Li3", "mean": 1.06, "tensor": [[1.14, 0.12, -0.04], [0.13, 1.02, 0.02], [-0.03, 0.05, 1.03]]}, {"site": "Li4", "mean": 1.04, "tensor": [[1.12, -0.12, -0.05], [-0.15, 0.95, 0], [-0.05, -0.05, 1.05]]}, {"site": "Li5", "mean": 1.04, "tensor": [[1.03, 0.06, 0.17], [0.01, 1.0, -0.03], [0.12, -0.05, 1.08]]}, {"site": "Li6", "mean": 1.08, "tensor": [[1.07, -0.02, 0.13], [-0.04, 1.23, -0.04], [0.09, -0.02, 0.95]]}, {"site": "P", "mean": 2.53, "tensor": [[2.45, -0.03, -0.09], [-0.04, 2.57, -0.05], [0.05, -0.02, 2.57]]}, {"site": "S1", "mean": -1.8, "tensor": [[-1.73, -0.06, 0.02], [-0.06, -1.81, 0.02], [0.02, 0.05, -1.86]]}, {"site": "S2", "mean": -1.47, "tensor": [[-1.96, -0.02, -0.4], [-0.04, -1.2, -0.07], [-0.42, -0.05, -1.24]]}, {"site": "S3", "mean": -1.47, "tensor": [[-1.36, -0.43, 0.16], [-0.43, -1.86, 0.29], [0.18, 0.28, -1.19]]}, {"site": "S4", "mean": -1.47, "tensor": [[-1.37, 0.46, 0.13], [0.44, -1.83, -0.29], [0.15, -0.29, -1.2]]}, {"site": "S5", "mean": -1.46, "tensor": [[-1.16, 0.06, 0.12], [0.07, -1.02, 0.03], [0.11, 0.01, -2.21]]}, {"site": "I", "mean": -1.19, "tensor": [[-1.14, 0.02, 0.02], [0.01, -1.23, -0.04], [0.04, -0.05, -1.21]]}]}, "structure": {"cell": {"a": 12.497, "b": 7.227, "c": 12.294, "beta": 109.38}, "sites": [["Li", "4a", 0.0223, -0.0108, 0.001], ["Li", "4a", 0, 0.4906, 0.5], ["Li", "4a", 0.194, 0.0618, 0.2673], ["Li", "4a", 0.1922, 0.4533, 0.2646], ["Li", "4a", 0.2048, 0.3162, 0.0106], ["Li", "4a", 0.4194, 0.2504, 0.6729], ["P", "4a", 0.4572, 0.2546, 0.2397], ["S", "4a", 0.0841, 0.2554, 0.1168], ["S", "4a", 0.1314, 0.2433, 0.8025], ["S", "4a", 0.3973, 0.0197, 0.2933], ["S", "4a", 0.3981, 0.4864, 0.2972], ["S", "4a", 0.405, 0.2591, 0.063], ["I", "4a", 0.2015, 0.266, 0.4827]], "relaxed_in": "r²SCAN", "starting_structure": "a calculated one from the Materials Project"}, "ground_state": {"method": "r²SCAN", "program": "dft", "energy_above_hull_meV_per_atom": 0, "magnetic_order": "none"}, "notes_on_the_results": {"notes": ["The remaining notes are on the crystal's structure and ground state.", "The competing phase LiI in space group P6_3mc has its ions in tetrahedra, and isn't the usual form, which is rock salt.", "Learned potentials relaxed some other structures of this formula and put them higher, and DFT didn't calculate them, so one may still be lower."]}, "run_times": {"this_property": ["HSE06 single point (26 atoms, 15 k-points): 42 s on 16 vCPUs (Intel Xeon).", "HSE06 DFPT permittivity and Born charges with their ground state (26 atoms, 15 k-points, further k-points of its own for the field's response): 2.9 min on 32 vCPUs (Intel Xeon).", "Together these used 1.8 vCPU-hours."]}}